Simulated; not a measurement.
{"formula": "YScS", "space_group": "Pmmn", "property": "electric field gradients and quadrupole couplings", "method": {"name": "r²SCAN", "program": "dft", "known_error": "In our tests on 74 crystals, 83 quadrupole couplings of various elements lay typically 10% from the measured ones, and within 25% four times in five, though small ones can be far off."}, "notes": ["The gradients are for atoms at rest. Vzz is the tensor's principal value of largest size. A coupling is the size of eQVzz/h, for the isotope's tabulated quadrupole moment Q (Stone, IAEA, INDC(NDS)-0833, 2021)."], "caution": "Some of these results are doubtful; see the notes after them.", "values": {"sites": {"Y": {"Vzz_1e21_V_per_m2": -3.24, "asymmetry": 0.73}, "Sc": {"Vzz_1e21_V_per_m2": 0.82, "asymmetry": 0.03, "Vzz_axis": "along a", "isotope": "45Sc", "quadrupole_coupling_size_MHz": 4.35, "highest_NQR_line_MHz": 0.931}, "S": {"Vzz_1e21_V_per_m2": -0.78, "asymmetry": 0.31, "isotope": "33S", "quadrupole_coupling_size_MHz": 1.31, "highest_NQR_line_MHz": 0.664}}}, "structure": {"origin_choice": 2, "cell": {"a": 3.72, "b": 5.123, "c": 7.384}, "sites": [["Y", "2a", 0.25, 0.25, 0.1195], ["Sc", "2a", 0.25, 0.25, 0.6212], ["S", "2b", 0.25, 0.75, 0.6141]], "relaxed_in": "r²SCAN", "starting_structure": "a calculated one from the Alexandria database"}, "ground_state": {"method": "r²SCAN", "program": "dft", "energy_above_hull_meV_per_atom": 106, "magnetic_order": "none"}, "notes_on_the_results": {"notes": ["At Y and S, a coarser mesh of k-points may change the gradient by up to a quarter, or by 0.04 × 10²¹ V/m² where it is small."]}, "run_times": {"this_property": ["r²SCAN single point with electric field gradients (6 atoms, 2,808 k-points): 10 s on 16 vCPUs (AMD EPYC).", "r²SCAN single point with electric field gradients (6 atoms, 1,296 k-points): 16 s on 4 vCPUs (AMD EPYC).", "Together these used 3.7 vCPU-minutes."]}}